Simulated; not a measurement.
{"formula": "CaIrZn", "space_group": "Imma", "property": "plasma frequency and Fermi velocity", "method": {"name": "r²SCAN", "program": "The DFT code and BoltzTraP2 26.3.1", "known_error": "In our tests on 28 metals, its plasma frequencies missed the measured ones by 13% in the median and were mostly too high, most of all in the magnets Fe and FeSn, at 1.7 and 2.6 times the measured."}, "notes": ["BoltzTraP2 interpolated the bands from 749 irreducible k-points. The sums over the Fermi surface are at 300 K, without spin–orbit coupling. The plasma frequency is Drude's, unscreened. All electrons are taken to have one mean free path λ, which isn't calculated. Correlations that make electrons heavier are left out."], "values": {"plasma_frequency_eV": 3.71, "rms_fermi_velocity_1e5_m_per_s": 3.84, "resistivity_times_mean_free_path_1e-16_ohm_m2": 16.1, "lowest_plasma_frequency_eV": 3.2, "highest_plasma_frequency_eV": 4.07, "resistivity_times_mean_free_path_along_best_axis_1e-16_ohm_m2": 14.6, "resistivity_times_mean_free_path_along_worst_axis_1e-16_ohm_m2": 17.5}, "structure": {"cell": {"a": 5.238, "b": 5.608, "c": 7.283}, "sites": [["Ca", "4e", 0, 0.25, 0.6338], ["Ir", "4a", 0, 0, 0], ["Zn", "4c", 0.25, 0.25, 0.25]], "relaxed_in": "r²SCAN", "starting_structure": "a calculated one from the Alexandria database"}, "ground_state": {"method": "r²SCAN", "program": "dft", "energy_above_hull_meV_per_atom": 24, "magnetic_order": "none"}, "notes_on_the_results": {"notes": ["The plasma frequency is 4.07 eV along c, 3.81 along a and 3.20 along b, with a root mean square of 3.71. On their own k-mesh, these sums have 0.64 states per eV and atom at the Fermi level.", "The resistivity times λ is 14.6 × 10⁻¹⁶ Ω m² along c, 16.4 along a and 17.5 along b, with a harmonic mean of 16.1."]}, "run_times": {"this_property": ["r²SCAN single point with band energies, 2 runs (6 atoms, 400 k-points): 15 s (bands at 125 k-points) and 22 s (bands at 298 k-points) on 4 vCPUs (AMD EPYC).", "r²SCAN single point with band energies, 3 runs (6 atoms, 400 k-points): from 9 s (bands at 749 k-points) to 10 s (bands at 320 k-points) on 16 vCPUs (AMD EPYC), summing to 29 s.", "BoltzTraP2, band interpolation and Boltzmann transport, 3 runs (6 atoms, 6 bands): from 10 s (298 irreducible k-points) to 11 s (749 irreducible k-points) on 4 vCPUs (AMD EPYC), summing to 32 s.", "Together these used 12 vCPU-minutes."]}}